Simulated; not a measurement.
{"formula": "MgCu9Sb2", "space_group": "R-3m", "property": "plasma frequency and Fermi velocity", "method": {"name": "r²SCAN", "program": "The DFT code and BoltzTraP2 26.3.1", "known_error": "In our tests on 28 metals, its plasma frequencies missed the measured ones by 13% in the median and were mostly too high, most of all in the magnets Fe and FeSn, at 1.7 and 2.6 times the measured."}, "notes": ["BoltzTraP2 interpolated the bands from 826 irreducible k-points. The sums over the Fermi surface are at 300 K, without spin–orbit coupling. The plasma frequency is Drude's, unscreened. All electrons are taken to have one mean free path λ, which isn't calculated. Correlations that make electrons heavier are left out."], "values": {"plasma_frequency_eV": 4.04, "rms_fermi_velocity_1e5_m_per_s": 6.23, "resistivity_times_mean_free_path_1e-16_ohm_m2": 19.8, "lowest_plasma_frequency_eV": 3.69, "highest_plasma_frequency_eV": 4.66, "resistivity_times_mean_free_path_along_best_axis_1e-16_ohm_m2": 15.4, "resistivity_times_mean_free_path_along_worst_axis_1e-16_ohm_m2": 23.0}, "structure": {"cell": {"a": 4.951, "c": 24.805}, "sites": [["Mg", "3a", 0, 0, 0], ["Cu", "3b", 0, 0, 0.5], ["Cu", "6c", 0, 0, 0.3325], ["Cu", "18h", 0.1669, 0.8331, 0.2523], ["Sb", "6c", 0, 0, 0.1279]], "relaxed_in": "r²SCAN", "starting_structure": "a calculated one from the Alexandria database"}, "ground_state": {"method": "r²SCAN", "program": "dft", "energy_above_hull_meV_per_atom": 142, "magnetic_order": "none"}, "notes_on_the_results": {"notes": ["The plasma frequency is 3.69 eV in the ab plane and 4.66 along c, with a root mean square of 4.04. On their own k-mesh, these sums have 0.24 states per eV and atom at the Fermi level.", "The resistivity times λ is 23.0 × 10⁻¹⁶ Ω m² in the ab plane and 15.4 along c, with a harmonic mean of 19.8."]}, "run_times": {"this_property": ["r²SCAN single point with band energies (12 atoms, 256 k-points, bands at 58 k-points): 36 s on 4 vCPUs (Intel Xeon).", "r²SCAN single point with band energies, 7 runs (12 atoms, 256 k-points): from 11 s (bands at 413 k-points) to 38 s (bands at 320 k-points) on 16 vCPUs, summing to 2.7 min.", "BoltzTraP2, band interpolation and Boltzmann transport, 4 runs (12 atoms, 5 bands): from 5 s (58 irreducible k-points) to 11 s (826 irreducible k-points) on 4 vCPUs (AMD EPYC), summing to 33 s.", "Together these used 48 vCPU-minutes."]}}